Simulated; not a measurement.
{"formula": "La5PdTe4", "space_group": "I4/mmm", "property": "electric field gradients and quadrupole couplings", "method": {"name": "r²SCAN+rVV10", "program": "our DFT code", "known_error": "In our tests on 74 crystals, 83 quadrupole couplings of various elements lay typically 10% from the measured ones, and within 25% four times in five, though small ones can be far off."}, "notes": ["The gradients are for atoms at rest. Vzz is the tensor's principal value of largest size. A coupling is the size of eQVzz/h, for the isotope's tabulated quadrupole moment Q (Stone, IAEA, INDC(NDS)-0833, 2021). A site's number counts its element's sites in the structure's order.", "Spin–orbit coupling is left out, which can move the gradients at and beside Te. In our tests it moved some heavy elements' by next to nothing, and Bi's in Bi₂Se₃ by over half.", "The gradient at Pd is what is left of large parts that cancel. In our repeats of gradients over 0.3 × 10²¹ V/m² that passed our other checks, our DFT code's and VASP's sizes differed by over a quarter at 3 of 36 sites of Pd and 12 of 55 of Pt."], "caution": "Some of these results are doubtful; see the notes after them.", "values": {"sites": {"La1": {"Vzz_1e21_V_per_m2": 3.98, "asymmetry": 0.0, "Vzz_axis": "along c (towards a neighbouring Te)", "isotope": "139La", "quadrupole_coupling_size_MHz": 19.8, "highest_NQR_line_MHz": 4.25}, "La2": {"Vzz_1e21_V_per_m2": 0.51, "asymmetry": 0.0, "Vzz_axis": "along c (towards a neighbouring Te)", "isotope": "139La", "quadrupole_coupling_size_MHz": 2.54, "highest_NQR_line_MHz": 0.545}, "La3": {"Vzz_1e21_V_per_m2": 3.71, "asymmetry": 0.0, "Vzz_axis": "along c (towards a neighbouring Pd)", "isotope": "139La", "quadrupole_coupling_size_MHz": 18.5, "highest_NQR_line_MHz": 3.96}, "Pd": {"Vzz_1e21_V_per_m2": 17.1, "asymmetry": 0.0, "isotope": "105Pd", "quadrupole_coupling_size_MHz": 272, "highest_NQR_line_MHz": 81.7}, "Te1": {"Vzz_1e21_V_per_m2": -2.52, "asymmetry": 0.0}, "Te2": {"Vzz_1e21_V_per_m2": 1.22, "asymmetry": 0.0}}}, "structure": {"cell": {"a": 4.537, "c": 31.737}, "sites": [["La", "2a", 0, 0, 0], ["La", "4e", 0, 0, 0.2039], ["La", "4e", 0, 0, 0.4097], ["Pd", "2b", 0, 0, 0.5], ["Te", "4e", 0, 0, 0.1017], ["Te", "4e", 0, 0, 0.3063]], "relaxed_in": "r²SCAN+rVV10", "starting_structure": "a calculated one from the Alexandria database"}, "ground_state": {"method": "r²SCAN+rVV10", "program": "our DFT code", "energy_above_hull_meV_per_atom": 56, "magnetic_order": "none"}, "notes_on_the_results": {"notes": ["At Pd, Te1 and Te2, a coarser mesh of k-points may change the gradient by up to a quarter, or by 0.04 × 10²¹ V/m² where it is small."]}, "run_times": {"this_property": ["Our DFT code, r²SCAN+rVV10 single point with electric field gradients, 2 runs (10 atoms): 20 s (675 k-points) and 37 s (1,323 k-points) on 16 vCPUs (AMD EPYC)."]}}